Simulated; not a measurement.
{"material": "amorphous As₄₆Si₂₁Se₃₃", "family": "infrared chalcogenide glasses", "design": {"base": "As", "second": "Si", "second_percent": 21, "third": "Se", "third_percent": 33, "fourth": null, "fourth_percent": 0}, "nominal_atomic_percent": {"As": 46.0, "Se": 33.0, "Si": 21.0}, "method": "A learned potential (a NEP) cooled 6 melts of about 100 atoms (starting temperature 1200 K) at 0.7 K/ps, under 0.3 GPa, and another, PET-MAD, annealed them. r²SCAN+rVV10 then relaxed each glass's atoms and volume at 0 K. The melts were cooled under a load, which was chosen to bring six trial glasses near their measured densities. So fast a quench leaves more disorder than a real glass has, and the composition may really crystallise or unmix. VASP then calculated the cells in r²SCAN+rVV10 at one k-point, without spin. A learned potential proposes how the ions follow a strain or a field, and directions in which it slides are pinned. That can leave one cell's modulus a fifth too high. The moduli are Voigt's averages, an upper bound. Neighbours are counted within 0.4 Å of the sum of their covalent radii but not across four-membered rings, and their means are over the atoms. The mean bond length averages each kind of bond's median. The formation energy is from the elements' crystals and molecules, with no correction. The electrons' responses are plain r²SCAN's. The spectrum is of independent electrons on a finer mesh, with the empty bands raised by HSE06's shift. Tauc's line is fitted where α is 100,000 to 400,000 per cm. The index is at 1550 nm, from that spectrum alone. The index leaves out the defects' absorption, below the Tauc gap or under 0.25 eV in r²SCAN. A nearly gapless cell's index can be a fifth from the others'.", "check_against_measurements": {"summary": "Against measurements on chalcogenide films and glasses, this method's mean error, and its root-mean-square error in a change, were: density 3% low and 4% (32 cases, and 1 with no value); Young's modulus 14% low and 20% (32 cases); index 7% high and 11% (18 cases); dielectric constant κ 4% high and 24% (8 cases, and 2 with no value); Tauc gap 22% low and 29% (27 cases). Over amorphous materials of all sorts, they were 1% high and 2% for 50 bond lengths, and 1% high and 13% for 53 coordination numbers. Between like materials the Tauc gap did no better than predicting no change. There were too few cases to judge dielectric constant κ. No formation energy or thermal conductivity was compared.", "properties": {"density": {"bar": "met", "least_change_taken_as_resolved": "10%"}, "Young's modulus": {"bar": "missed, with an error in a change of 20%, against a bar of 13% and 44% for predicting no change", "least_change_taken_as_resolved": "22%"}, "refractive index": {"bar": "missed, with an error in a change of 11%, against a bar of 3.5% and 22% for predicting no change", "least_change_taken_as_resolved": "13%"}, "mean bond length": {"bar": "missed, with an error in a change of 2.7% among films, against a bar of 2% and 22% for predicting no change", "least_change_taken_as_resolved": "4%"}, "mean coordination number": {"bar": "missed, with an error in a change of 13% (15% among films), against a bar of 10% and 69% for predicting no change", "least_change_taken_as_resolved": "17%"}}, "failed": {"Tauc gap, between like materials": "an error in a change of 29%, against a bar of 9% and 24% for predicting no change"}}, "remarks": ["Tauc's line is fitted to the cells' mean r²SCAN spectrum of independent electrons, raised by that much, where α is 100,000 to 400,000 cm⁻¹."], "density_g_per_cm3": {"mean": 3.943, "standard_error": 0.051, "cells": 6}, "youngs_modulus_gpa": {"mean": 20.195, "standard_error": 0.797, "cells": 6}, "refractive_index": {"mean": 2.786, "standard_error": 0.054, "cells": 4}, "static_dielectric_constant": {"mean": 9.058, "standard_error": 0.731, "cells": 3}, "tauc_gap_ev": {"mean": 1.607, "standard_error": 0.05, "cells": 4}, "mean_coordination": {"mean": 2.883, "standard_error": 0.003, "cells": 6}, "mean_bond_length_angstrom": {"mean": 2.393, "standard_error": 0.002, "cells": 6}, "formation_energy_ev_per_atom": {"mean": -0.113, "standard_error": 0.003, "cells": 6}, "neighbours": {"As": {"As": {"number": 1.986, "median_distance_angstrom": 2.494}, "Se": {"number": 0.333, "median_distance_angstrom": 2.426}, "Si": {"number": 0.688, "median_distance_angstrom": 2.388}}, "Se": {"As": {"number": 0.465, "median_distance_angstrom": 2.426}, "Si": {"number": 1.535, "median_distance_angstrom": 2.296}}, "Si": {"As": {"number": 1.508, "median_distance_angstrom": 2.388}, "Se": {"number": 2.413, "median_distance_angstrom": 2.296}, "Si": {"number": 0.079, "median_distance_angstrom": 2.345}}}, "spectrum": {"note": "Near and below the gap it includes the defect states that so fast a quench leaves.", "photon_energy_ev": [0.6, 1.1, 1.6, 2.1, 2.6, 3.1, 3.6, 4.1, 4.6], "epsilon_2": [0.002, 0.366, 0.657, 1.707, 3.618, 5.737, 7.719, 9.144, 10.146]}, "notes_on_the_results": {"remarks": ["Cell 4 gave no response to a field. The electrons didn't reach self-consistency.", "HSE06's highest filled and lowest empty levels at Γ, which may be a defect's, lie 0.78, 0.80, 1.97, 1.40 eV apart in the cells. It puts the six levels on each side of the gap 0.44 eV further apart, on average, than r²SCAN does.", "The cells' own indices are 2.864, 2.850, 2.624, 2.800, and those cells' mean density is 3.925 g/cm³."]}, "run_times": ["melt and quench on a learned NEP in LAMMPS, and an anneal on PET-MAD-S 1.6, 6 runs (100 atoms): 1,074 to 1,127 s each on 4 vCPUs (AMD EPYC).", "r²SCAN+rVV10 relaxation in VASP, 6 runs (100 atoms): 412 to 1,385 s each on 16 vCPUs (AMD EPYC, Intel Xeon).", "r²SCAN response to a field in VASP, 3 runs (100 atoms): 1,486 to 1,634 s each on 16 vCPUs (AMD EPYC).", "r²SCAN+rVV10 force constants in VASP, 3 runs (100 atoms): 482 to 1,455 s each on 16 vCPUs (AMD EPYC, Intel Xeon).", "r²SCAN+rVV10 elastic constants in VASP, 6 runs (100 atoms): 608 to 1,272 s each on 16 vCPUs (AMD EPYC, Intel Xeon).", "HSE06 levels in VASP, 4 runs (100 atoms): 117 to 219 s each on 16 vCPUs (AMD EPYC, Intel Xeon).", "r²SCAN optical spectrum in VASP, 4 runs (100 atoms): 376 to 679 s each on 16 vCPUs (AMD EPYC, Intel Xeon).", "r²SCAN response to a field in VASP, with no result: 5,799 s on 16 vCPUs (AMD EPYC)."]}